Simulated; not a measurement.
{"formula": "NaBO2", "space_group": "R-3c", "property": "relaxed structure and ground state", "method": {"name": "rev-vdW-DF2", "program": "VASP 6.6.1", "in_general": "The crystal is relaxed with density functional theory in VASP, a plane-wave PAW code, using rev-vdW-DF2, a nonlocal van der Waals functional, with spin. DFT starts from a learned potential's guess (PET-MAD or PET-OMat) where that lies near the starting structure, and from the starting structure too where the guess goes far. A few collinear magnetic orders are tried wherever a moment survives, and the relaxation keeps the starting symmetry unless such an order lowers it. All this is at 0 K, for perfectly ordered crystals, without zero-point energy, spin–orbit coupling or a Hubbard U. VASP gives the energies, forces and stresses, and our own optimiser moves the atoms and the cell, with the stress corrected for the finite cutoff."}, "structure": {"cell": {"a": 11.942, "c": 6.357}, "sites": [["Na", "18e", 0.4377, 0, 0.25], ["B", "18e", 0.1212, 0, 0.25], ["O", "18e", 0.2312, 0, 0.25], ["O", "18e", 0.8834, 0, 0.25]], "relaxed_in": "rev-vdW-DF2", "starting_structure": "a calculated one from the Materials Project", "before_relaxation": {"space_group": "R-3c", "cell": {"a": 11.839, "c": 6.311}, "sites": [["Na", "18e", 0.4368, 0, 0.25], ["B", "18e", 0.1218, 0, 0.25], ["O", "18e", 0.2323, 0, 0.25], ["O", "18e", 0.8832, 0, 0.25]]}}, "values": {"volume_Å3_per_atom": 10.9, "density_g_per_cm3": 2.5, "formation_energy_eV_per_atom": -2.371, "band_gap_eV": 4.21, "least_direct_gap_eV": 4.21, "magnetic_order": "none"}, "notes_on_the_results": {"notes": ["Relaxed NaBO₂: space group R-3c, 24 atoms in the primitive cell, 10.90 Å³ per atom, 2.50 g/cm³", "Neighbours: Na has 7 O at 2.45 to 2.60 Å. B has 3 O (1 at 1.31 and 2 at 1.42 Å). O1 has 1 B at 1.31 Å and 5 Na (2 at 2.45, 1 at 2.47 and 2 at 2.60 Å). O2 has 2 B at 1.42 Å (124° apart) and 2 Na at 2.48 Å. The shortest Na–B distance is 2.84 Å and Na–Na 3.03 Å.", "Formation energy: −2.371 eV per atom, from bcc Na (space group Im-3m), α-rhombohedral B (space group R-3m) and O₂ molecules.", "Magnetism: no moments survive from a start with parallel spins.", "Band gap (rev-vdW-DF2): 4.21 eV, direct, at Γ."]}, "run_times": {"this_calculation": ["The learned potential PET-MAD, first guess at the structure, which DFT may not use (24 atoms): 12 s on 4 vCPUs (Intel Xeon).", "VASP, rev-vdW-DF2 single point, 2 runs (24 atoms): 56 s (80 k-points) and 2.0 min (3×3×3 k-mesh, spin-polarised, light settings) on 32 vCPUs.", "The learned potential PET-OMat, finite-difference Hessian to precondition DFT's relaxation (24 atoms): 14 s on 4 vCPUs (Intel Xeon).", "VASP, rev-vdW-DF2 relaxation (24 atoms, 3×3×3 k-mesh, 3 steps): 96 s on 32 vCPUs (AMD EPYC).", "VASP, rev-vdW-DF2 single point with band energies (24 atoms, 54 k-points, bands at 51 k-points): 2.6 min on 32 vCPUs (AMD EPYC).", "Together these used 3.8 vCPU-hours."]}}